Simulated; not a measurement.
{"formula": "Ba5Ga5Sb", "space_group": "P-6m2", "property": "Bader charges", "method": {"name": "r²SCAN, with Bader's analysis of the density", "program": "our DFT code", "known_error": "In our tests on over 100 crystals, our DFT code's and VASP's mean charges of an element differed by 0.01 e in the median, and by about 0.3 e at most, in perchlorates, where our DFT code's match a calculation with all the electrons."}, "notes": ["Sites are numbered by element in the order of the structure's list, and are given only where an element's atoms differ by 0.05 e or more.", "A Bader charge is not an oxidation state: in a salt it's usually smaller, and in an alloy it also counts how the atoms share the space.", "Our own script averages the atoms' charges, and gives any maximum of the density on a bond between two like atoms of a non-metal or metalloid to those atoms.", "Electrons between the atoms, as in an electride, count as an atom's unless the density has a maximum there.", "The values leave out spin–orbit coupling."], "values": {"mean_charges_e": {"Ba": 1.1, "Ga": -0.71, "Sb": -1.94}, "charges_of_unlike_sites_e": {"Ba1": 1.16, "Ba2": 1.06, "Ba3": 1.1, "Ga1": -0.94, "Ga2": -0.56}, "mean_basin_volumes_Å3": {"Ba": 30.1, "Ga": 26.2, "Sb": 58.2}}, "structure": {"cell": {"a": 5.991, "c": 10.937}, "sites": [["Ba", "1a", 0, 0, 0], ["Ba", "2h", "1/3", "2/3", 0.3283], ["Ba", "2i", "2/3", "1/3", 0.2177], ["Ga", "2g", 0, 0, 0.3251], ["Ga", "3k", 0.8192, 0.1808, 0.5], ["Sb", "1c", "1/3", "2/3", 0]], "relaxed_in": "r²SCAN", "starting_structure": "a calculated one, made by putting other elements into a structure from the Materials Project or the Crystallography Open Database and relaxing it with the learned potential PET-OMat"}, "ground_state": {"method": "r²SCAN", "program": "our DFT code", "energy_above_hull_meV_per_atom": 16, "magnetic_order": "none"}, "run_times": {"this_property": ["Our DFT code, r²SCAN single point with Bader charges (11 atoms, 405 k-points): 44 s on 4 vCPUs (AMD EPYC)."]}}